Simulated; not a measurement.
{"formula": "Y3Cu5Al6", "space_group": "Pmmn", "property": "Bader charges", "method": {"name": "r²SCAN, with Bader's analysis of the density", "program": "our DFT code", "known_error": "In our tests on over 100 crystals, our DFT code's and VASP's mean charges of an element differed by 0.01 e in the median, and by about 0.3 e at most, in perchlorates, where our DFT code's match a calculation with all the electrons."}, "notes": ["Sites are numbered by element in the order of the structure's list, and are given only where an element's atoms differ by 0.05 e or more.", "A Bader charge is not an oxidation state: in a salt it's usually smaller, and in an alloy it also counts how the atoms share the space.", "Our own script averages the atoms' charges, and gives any maximum of the density on a bond between two like atoms of a non-metal or metalloid to those atoms.", "Electrons between the atoms, as in an electride, count as an atom's unless the density has a maximum there."], "values": {"mean_charges_e": {"Y": 1.61, "Cu": -1.8, "Al": 0.7}, "charges_of_unlike_sites_e": {"Y1": 1.72, "Y2": 1.56, "Cu1": -1.03, "Cu2": -1.9, "Cu3": -2.09, "Al1": 0.88, "Al2": 0.68, "Al3": 0.59, "Al4": 0.72}, "mean_basin_volumes_Å3": {"Y": 15.5, "Cu": 22.4, "Al": 13.5}}, "structure": {"origin_choice": 2, "cell": {"a": 4.141, "b": 12.39, "c": 9.329}, "sites": [["Y", "2a", 0.25, 0.25, 0.2421], ["Y", "4e", 0.25, 0.5533, 0.2588], ["Cu", "2a", 0.25, 0.25, 0.7153], ["Cu", "4e", 0.25, 0.1387, 0.9577], ["Cu", "4e", 0.25, 0.5927, 0.6362], ["Al", "2b", 0.25, 0.75, 0.0736], ["Al", "2b", 0.25, 0.75, 0.4677], ["Al", "4e", 0.25, 0.0987, 0.5143], ["Al", "4e", 0.25, 0.568, 0.9183]], "relaxed_in": "r²SCAN", "starting_structure": "a calculated one from the Alexandria database"}, "ground_state": {"method": "r²SCAN", "program": "our DFT code", "energy_above_hull_meV_per_atom": 43, "magnetic_order": "none"}, "run_times": {"this_property": ["Our DFT code, r²SCAN single point with Bader charges (28 atoms, 192 k-points): 63 s on 16 vCPUs (Intel Xeon)."]}}